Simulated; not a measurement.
{"formula": "AlPaGeO6", "space_group": "P-31c", "property": "spin–orbit splittings at the band edges", "method": {"name": "r²SCAN with spin–orbit coupling", "program": "dft", "known_error": "In our tests on 11 semiconductors with no atom heavier than tellurium, r²SCAN's split-off energies were typically 5% under the measured ones (in Carrier and Wei, arXiv:cond-mat/0403409), while its gaps are usually too narrow, and its spin splittings have had only one test against measurement (Sakano et al., arXiv:1205.3005)."}, "notes": ["The bands, and so the gap, were made self-consistent with spin–orbit coupling, with no atom moved.", "The crystal has an inversion, which with time reversal keeps every level twofold, so no band's spins are split.", "Coordinates of k are in the reciprocal axes of the conventional cell.", "The remaining notes are on the crystal's structure and ground state.", "Few compounds of Pa have been made, so a missing competing phase is likelier than usual.", "Where empty 5f levels set the gap, that in r²SCAN can be far narrower than a hybrid functional's, and we haven't tested it against measurement.", "With spin–orbit coupling a gap in r²SCAN is usually too narrow, so it needn't be nearer the real one than the gap without."], "structure": {"cell": {"a": 4.904, "c": 9.528}, "sites": [["Al", "2c", "1/3", "2/3", 0.25], ["Pa", "2b", 0, 0, 0], ["Ge", "2d", "2/3", "1/3", 0.25], ["O", "12i", 0.0016, 0.3588, 0.6401]], "relaxed_in": "r²SCAN", "starting_structure": "a calculated one from the Alexandria database"}, "values": {"r²SCAN_gap_without_the_coupling_eV": 3.13, "r²SCAN_gap_with_the_coupling_eV": 2.98, "valence_top_at": "near k = (0.25, 0, 0)", "conduction_bottom_at": "Γ", "valence_spin_splitting_meV": 0, "valence_spin_splitting_coefficient_α_eV_Å": 0, "conduction_spin_splitting_meV": 0, "conduction_spin_splitting_coefficient_α_eV_Å": 0}, "ground_state": {"method": "r²SCAN", "program": "dft", "energy_above_hull_meV_per_atom": 6, "magnetic_order": "none"}, "notes_on_the_results": {"notes": ["Without the coupling, neither edge is a threefold level that lies clear of the other bands, so no split-off energy is given."]}, "run_times": {"this_property": ["r²SCAN+SOC single point with band energies (18 atoms, 75 k-points, with a search for the band edges over many further k-points): 12 s on 16 vCPUs (AMD EPYC)."]}}